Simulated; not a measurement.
{"series": "The ions of OsOₙCl2, in the gas", "what_changes": "the number of O ligands, n", "about": "These values are gathered from the members' own records, and the series may have further members that aren't given here. A pair of members is compared in the methods that have both. The methods disagree on it if two put it in opposite orders, each by more than any stated margin, and it's otherwise too close to tell if one is within that margin. Signs are counted likewise. A percentage is null where the mean size is within the margin. Agreement between methods doesn't show that they're right.", "quantities": [{"quantity": "the vertical ionisation energy, in eV", "methods_and_checks": ["Single points in PySCF, in a triple-zeta basis with diffuse functions (quadruple zeta for CCSD(T)), on ωB97X-D3(BJ) structures, with a shared spin–orbit shift and, unless the value is vertical, zero-point energy. A member may never have been made. The check that follows covers only the members that are marked as within it. On 24 measured vertical ionisation energies of transition metals' compounds (d⁰ and d¹⁰ halides and oxides, metallocenes and two carbonyls), ωB97M-V is off by a mean of 0.22 eV (2.3%), which passes the limit of 5% that was set beforehand, as do its trends."], "members": [{"member": "OsOCl2", "ωB97M-V": 9.37, "PBE0-D3(BJ)": 9.19, "r²SCAN-D4": 8.91, "B2GP-PLYP-D3(BJ)": 9.19, "CCSD(T)": 9.25}, {"member": "OsO2Cl2", "ωB97M-V": 10.23, "PBE0-D3(BJ)": 9.93, "r²SCAN-D4": 9.59, "B2GP-PLYP-D3(BJ)": 9.71, "CCSD(T)": 9.93}], "agreement": {"margin": 0.05, "all methods": {"on_each_member's_sign": {"agree": 2, "disagree": 0}, "on_each_pair's_order": {"agree": 1, "disagree": 0}}, "PBE0-D3(BJ) against ωB97M-V": {"on_each_member's_sign": {"agree": 2, "disagree": 0}, "on_each_pair's_order": {"agree": 1, "disagree": 0}, "mean_difference": -0.24, "mean_absolute_difference_as_percent_of_the_mean_size": 2.4, "mean_absolute_difference_in_changes_between_members_as_percent_of_their_mean_size": 14.0}, "r²SCAN-D4 against ωB97M-V": {"on_each_member's_sign": {"agree": 2, "disagree": 0}, "on_each_pair's_order": {"agree": 1, "disagree": 0}, "mean_difference": -0.55, "mean_absolute_difference_as_percent_of_the_mean_size": 5.6, "mean_absolute_difference_in_changes_between_members_as_percent_of_their_mean_size": 20.9}, "B2GP-PLYP-D3(BJ) against ωB97M-V": {"on_each_member's_sign": {"agree": 2, "disagree": 0}, "on_each_pair's_order": {"agree": 1, "disagree": 0}, "mean_difference": -0.35, "mean_absolute_difference_as_percent_of_the_mean_size": 3.6, "mean_absolute_difference_in_changes_between_members_as_percent_of_their_mean_size": 39.5}, "CCSD(T) against ωB97M-V": {"on_each_member's_sign": {"agree": 2, "disagree": 0}, "on_each_pair's_order": {"agree": 1, "disagree": 0}, "mean_difference": -0.21, "mean_absolute_difference_as_percent_of_the_mean_size": 2.1, "mean_absolute_difference_in_changes_between_members_as_percent_of_their_mean_size": 20.9}}}, {"quantity": "the adiabatic ionisation energy, in eV", "methods_and_checks": ["Single points in PySCF, in a triple-zeta basis with diffuse functions (quadruple zeta for CCSD(T)), on ωB97X-D3(BJ) structures, with a shared spin–orbit shift and, unless the value is vertical, zero-point energy. A member may never have been made. Each ion has the lowest form that any start reached. Other isomers weren't searched for, and may lie lower. The check that follows covers only the members that are marked as within it. On 23 measured adiabatic ionisation energies of transition metals' compounds (small oxides, carbonyls, Cp compounds and three monofluorides), ωB97M-V is off by a mean of 0.22 eV (2.9%), which passes the limit of 5% that was set beforehand, as do its trends."], "members": [{"member": "OsOCl2", "ωB97M-V": 9.26, "PBE0-D3(BJ)": 9.08, "r²SCAN-D4": 8.82, "B2GP-PLYP-D3(BJ)": 9.1, "CCSD(T)": 9.19}, {"member": "OsO2Cl2", "ωB97M-V": 9.9, "PBE0-D3(BJ)": 9.6, "r²SCAN-D4": 9.31, "B2GP-PLYP-D3(BJ)": 9.49, "CCSD(T)": 9.72}], "agreement": {"margin": 0.05, "all methods": {"on_each_member's_sign": {"agree": 2, "disagree": 0}, "on_each_pair's_order": {"agree": 1, "disagree": 0}}, "PBE0-D3(BJ) against ωB97M-V": {"on_each_member's_sign": {"agree": 2, "disagree": 0}, "on_each_pair's_order": {"agree": 1, "disagree": 0}, "mean_difference": -0.24, "mean_absolute_difference_as_percent_of_the_mean_size": 2.5, "mean_absolute_difference_in_changes_between_members_as_percent_of_their_mean_size": 18.8}, "r²SCAN-D4 against ωB97M-V": {"on_each_member's_sign": {"agree": 2, "disagree": 0}, "on_each_pair's_order": {"agree": 1, "disagree": 0}, "mean_difference": -0.515, "mean_absolute_difference_as_percent_of_the_mean_size": 5.4, "mean_absolute_difference_in_changes_between_members_as_percent_of_their_mean_size": 23.4}, "B2GP-PLYP-D3(BJ) against ωB97M-V": {"on_each_member's_sign": {"agree": 2, "disagree": 0}, "on_each_pair's_order": {"agree": 1, "disagree": 0}, "mean_difference": -0.285, "mean_absolute_difference_as_percent_of_the_mean_size": 3.0, "mean_absolute_difference_in_changes_between_members_as_percent_of_their_mean_size": 39.1}, "CCSD(T) against ωB97M-V": {"on_each_member's_sign": {"agree": 2, "disagree": 0}, "on_each_pair's_order": {"agree": 1, "disagree": 0}, "mean_difference": -0.125, "mean_absolute_difference_as_percent_of_the_mean_size": 1.3, "mean_absolute_difference_in_changes_between_members_as_percent_of_their_mean_size": 17.2}}}, {"quantity": "the adiabatic electron affinity, in eV", "methods_and_checks": ["Single points in PySCF, in a triple-zeta basis with diffuse functions (quadruple zeta for CCSD(T)), on ωB97X-D3(BJ) structures, with a shared spin–orbit shift and, unless the value is vertical, zero-point energy. A member may never have been made. Each ion has the lowest form that any start reached. Other isomers weren't searched for, and may lie lower. The check that follows covers only the members that are marked as within it. On 36 measured adiabatic electron affinities of transition metals' compounds (mostly oxides and carbonyls, with only two halides), ωB97M-V is off by a mean of 0.20 eV (9.8%), which passes the limit of 12% that was set beforehand, as do its trends."], "members": [{"member": "OsOCl2", "ωB97M-V": 2.43, "PBE0-D3(BJ)": 2.35, "r²SCAN-D4": 2.3, "B2GP-PLYP-D3(BJ)": 2.26, "CCSD(T)": 2.36}, {"member": "OsO2Cl2", "ωB97M-V": 2.94, "PBE0-D3(BJ)": 2.82, "r²SCAN-D4": 2.71, "B2GP-PLYP-D3(BJ)": 2.59, "CCSD(T)": 2.77}], "agreement": {"margin": 0.05, "all methods": {"on_each_member's_sign": {"agree": 2, "disagree": 0}, "on_each_pair's_order": {"agree": 1, "disagree": 0}}, "PBE0-D3(BJ) against ωB97M-V": {"on_each_member's_sign": {"agree": 2, "disagree": 0}, "on_each_pair's_order": {"agree": 1, "disagree": 0}, "mean_difference": -0.1, "mean_absolute_difference_as_percent_of_the_mean_size": 3.7, "mean_absolute_difference_in_changes_between_members_as_percent_of_their_mean_size": 7.8}, "r²SCAN-D4 against ωB97M-V": {"on_each_member's_sign": {"agree": 2, "disagree": 0}, "on_each_pair's_order": {"agree": 1, "disagree": 0}, "mean_difference": -0.18, "mean_absolute_difference_as_percent_of_the_mean_size": 6.7, "mean_absolute_difference_in_changes_between_members_as_percent_of_their_mean_size": 19.6}, "B2GP-PLYP-D3(BJ) against ωB97M-V": {"on_each_member's_sign": {"agree": 2, "disagree": 0}, "on_each_pair's_order": {"agree": 1, "disagree": 0}, "mean_difference": -0.26, "mean_absolute_difference_as_percent_of_the_mean_size": 9.7, "mean_absolute_difference_in_changes_between_members_as_percent_of_their_mean_size": 35.3}, "CCSD(T) against ωB97M-V": {"on_each_member's_sign": {"agree": 2, "disagree": 0}, "on_each_pair's_order": {"agree": 1, "disagree": 0}, "mean_difference": -0.12, "mean_absolute_difference_as_percent_of_the_mean_size": 4.5, "mean_absolute_difference_in_changes_between_members_as_percent_of_their_mean_size": 19.6}}}, {"quantity": "the peak of the total cross section for ionisation by electrons, in Å²", "methods_and_checks": ["The binary-encounter-Bethe (BEB) model, on PySCF's Hartree–Fock orbitals with its threshold moved to DFT's ionisation energy, or on G₀W₀'s levels from ωB97X-D3(BJ). Both have core potentials beyond Ne. On 1 measured peak cross section of a transition metal's compound, BEB on Hartree–Fock's levels is off by 0.30 Å² (2.0%), but that is too few to judge."], "members": [{"member": "OsOCl2", "BEB on Hartree–Fock's levels": 11.6, "BEB on G₀W₀'s levels": 13.6}, {"member": "OsO2Cl2", "BEB on Hartree–Fock's levels": 12.0, "BEB on G₀W₀'s levels": 14.2}], "agreement": {"BEB on G₀W₀'s levels against BEB on Hartree–Fock's levels": {"on_each_member's_sign": {"agree": 2, "disagree": 0}, "on_each_pair's_order": {"agree": 1, "disagree": 0}, "mean_difference": 2.1, "mean_absolute_difference_as_percent_of_the_mean_size": 17.8, "mean_absolute_difference_in_changes_between_members_as_percent_of_their_mean_size": 50.0}}}, {"quantity": "the mean static electronic polarisability, in Å³", "methods_and_checks": ["ωB97M-V without its VV10 term, in PySCF, with all electrons in x2c-TZVPPall and diffuse functions. The polarisability is the electronic part alone, from the dipole in small static fields. The check that follows covers only the members that are marked as within it. On 16 measured polarisabilities (of hydrides, halides, three metallocenes and OsO4), ωB97M-V is off by a mean of 0.31 Å³ (3.6%), which passes the limit of 6% that was set beforehand, as do its trends."], "members": [{"member": "OsOCl2", "ωB97M-V": 10.5}, {"member": "OsO2Cl2", "ωB97M-V": 10.6}]}]}